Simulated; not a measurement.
{"formula": "Sc2ZnAl3", "space_group": "R-3m", "property": "magnetic moments under pressure", "method": {"name": "r²SCAN, from cells of slightly less and more volume with the shape and atoms relaxed, at 0 K", "program": "dft", "known_error": "In our tests of r²SCAN on three strongly magnetic metals, the net moment's fall with pressure was within 12% of the measured one in two of them, but three times too small in YFe₂, and in 29 crystals whose d ln m/d ln V was 1 or more, another meta-GGA found no magnetic order in half, and typically differed by a factor of two in the rest."}, "caution": "The crystal's structure or ground state is in some doubt; see the notes after the results.", "structure": {"cell": {"a": 5.347, "c": 12.776}, "sites": [["Sc", "6c", 0, 0, 0.3757], ["Zn", "3a", 0, 0, 0], ["Al", "9d", 0.5, 0, 0.5]], "relaxed_in": "r²SCAN", "starting_structure": "a guess, made by putting other elements into another crystal's structure, and relaxing or resizing it with learned potentials"}, "values": {"log_moment_slope_with_log_volume": 2.83, "hydrostatic_bulk_modulus_GPa": 93.5}, "ground_state": {"method": "r²SCAN", "program": "dft", "energy_above_hull_meV_per_atom": 2, "magnetic_order": "ferromagnetic", "kind_of_order_is_decided_in_this_method": false}, "notes_on_the_results": {"notes": ["With 2% less and more volume (steps of 0.02 in ln V), and the shape and atoms relaxed, in the same magnetic order, the pressure changes by +1.95 and −1.79 GPa, which is a bulk modulus of 93.5 GPa. Each 1% of volume changes a by 0.34% and c by 0.33%.", "The integral of the spin density's size, which is 0.08 μB per atom, changes by −5.37% when squeezed and by +5.97% when stretched, so d ln m/d ln V is 2.83. The net moment changes by −0.022 and +0.024 μB per formula unit.", "The remaining notes are on the crystal's structure and ground state.", "Learned potentials relaxed some other structures of this formula and put them higher, and DFT didn't calculate them, so one may still be lower.", "The magnetic order is undecided, since the lowest states are too close to rank with confidence. DFT often gives a metal weak moments that the real one lacks, so this one's may not be real."]}, "run_times": {"this_property": ["r²SCAN relaxation in a fixed cell, 5 runs (6 atoms, 1,024 k-points, spin-polarised): from 8 s (1 step) to 14 s (2 steps) on 16 vCPUs (AMD EPYC), summing to 57 s."]}}